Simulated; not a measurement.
{"formula": "MgGaVO4", "space_group": "P4_1", "property": "band gap", "method": {"name": "HSE06, without phonons or spin–orbit coupling", "program": "dft", "known_error": "In our tests on seven magnetic oxides of Ti or V, HSE06's gap was 0.9 to 2.2 eV wider than the measured one."}, "notes": ["Whether the gap is direct is judged in the zone of the magnetic cell, which is twice as large as the crystal's primitive cell and folds its bands.", "Excitations within a partly filled d shell can absorb light far below this gap.", "The remaining notes are on the crystal's structure and ground state.", "r²SCAN+U can choose the wrong magnetic order, or give one to a crystal that really has none.", "With a U, an order of the d orbitals can distort a crystal far more than it really does."], "caution": "The crystal's structure or ground state is in some doubt; see the notes after the results.", "structure": {"cell": {"a": 5.97, "c": 8.302}, "sites": [["Mg", "4a", 0.2467, 0.2479, 0], ["Ga", "4a", 0.0012, 0.7533, 0.1239], ["V", "4a", 0.2525, 0.5005, 0.3765], ["O", "4a", 0.0207, 0.2431, 0.3871], ["O", "4a", 0.0246, 0.7503, 0.3639], ["O", "4a", 0.2374, 0.4808, 0.6152], ["O", "4a", 0.2521, 0.5248, 0.1318]], "relaxed_in": "r²SCAN+U (U = 1 eV on V)", "starting_structure": "a calculated one from the Open Quantum Materials Database"}, "values": {"band_gap_eV": 3.25, "gap_type": "direct", "least_direct_gap_eV": 3.25, "sizes_of_the_largest_moments_within_atomic_spheres_μB": {"V": 1.54}}, "ground_state": {"method": "r²SCAN+U", "program": "dft", "energy_above_hull_meV_per_atom": 33, "band_gap_eV": 1.69, "magnetic_order": "antiferromagnetic"}, "notes_on_the_results": {"notes": ["The remaining notes are on the crystal's structure and ground state.", "The crystal's relaxation began in space group P4_122 with 28 atoms in the primitive cell, and didn't keep that symmetry.", "The crystal lies 33 meV per atom above another structure of this formula, one from OQMD in space group P4_122."]}, "run_times": {"this_property": ["HSE06 single point with band energies (56 atoms, 8 k-points, bands at 3 k-points, spin-polarised): 1.8 min on 32 vCPUs (Intel Xeon)."]}}